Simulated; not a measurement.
{"defect": "a dangling bond on Si, backed by three Si (a model of the Pb1 centre)", "passivant": "Br", "place": "0.7 Å into the Si from interface 2, Si(001) under SiO₂", "stack": "SiO₂ on Si(001)", "series": ["one dangling bond's passivants (at H136, a dangling bond on Si, backed by three Si (a model of the Pb1 centre)) in a stack of SiO₂ on Si(001), by the passivant", "Br on the dangling bonds in a stack of SiO₂ on Si(001)"], "model": "The clean cell has 258 atoms and is 12.2 × 12.2 Å in the plane. It repeats 18 Å of Si and 12 Å of amorphous SiO₂, with no vacuum. In the plane the Si has r²SCAN's lattice constant (a = 5.444 Å). The film is one small, fully bonded network of about 2.3 g/cm³, which stands in for the glass. The channel's atoms with one, two and three bonds to O number 2, 6 and 2 at interface 1, and 4, 5 and 2 at interface 2. The cell is one of 48 networks that were annealed by switching bonds under a model of springs, with six H atoms on chosen sorts of site. The learned potential PET-MAD relaxed the lowest, and r²SCAN chose among eight for a low energy, a clean gap, a small field in the channel and a usual density. The cell was aged until 47 anneals and pushes with PET-MAD proposed nothing that r²SCAN put 0.01 eV lower. r²SCAN then relaxed its atoms and its period. A real interface has many local structures, and this is only one.", "method": "Plane-wave PAW DFT in our DFT code, with waves that fade out about a cutoff of 510 eV and end at 561, the one k-point (¼, ¼, ¼) and 0.01 eV of Gaussian smearing. The meta-GGA r²SCAN and the screened hybrid HSE06 each relaxed all the atoms, at a fixed lattice. The learned potential PET-MAD, which knows no charge, relaxed 12 starts of the bare defect and 40 with the passivant, and proposed their forms. Rough neutral single points, and then the relaxed states' orbitals, suggested which charges could be stable with the Fermi level between about -1.6 and 2.7 eV on HSE06's scale below. No charge past ±4 was tried, nor past ±2 in a cell that differs from the clean one only by an O atom or an added H. r²SCAN relaxed the likeliest forms, and any that were built by rule, with the charge +1, 0 or −1 when bare and 0 with the passivant. In each charge that the passivated one held, it also relaxed any new form among the lowest two that another learned potential found from those forms and 32 or more distortions. For the passivated defect that search had two rounds, whose starts and forms are counted together, repeats included. The second had more and other distortions, and handed up to twice as many forms to r²SCAN. HSE06 relaxed the lowest of them, and further starts. Each charge's lowest state was then solved again with a free spin and a search for lower electronic states. A charge counts only if it stays at the defect, and its periodic images are removed by this study's own solution of Komsa and Pasquarello's model for layered dielectrics. The single points are only of the charges that HSE06 holds. So small a cell can't show a shallow level. A layer's band edges are calculated apart, in the same functional on a k-mesh, and lined up by the potential at its inner atoms. They are the bulk material's, and lack a thin layer's confinement, though a monolayer's are those of the lone sheet. A crystal's have r²SCAN's shift from spin–orbit coupling, which nothing else has, and a glass's lie in the tails of its bands. No energy has vibrations or temperature.", "known_errors": "Against 10 measured activation energies of H₂'s reaction with dangling bonds and of the H's loss, with zero-point terms, HSE06 was 0.35 eV off on average (16% of their size). That missed our marks, but beat predicting no change between like cases. The others' mean misses were: HISS 0.36 eV (17%), r²SCAN 0.39 eV (18%). At the Si and Ge of a channel, its barriers counted from H₂ in the gas were on average 0.33 eV too low (21%), and its energies to free an H atom 0.48 eV too high (18%). Some of the measured barriers count from H₂ dissolved in the oxide, which could move that first error by 0.1 eV (6%) either way. Those are all in Si, SiGe, SiC or SiO₂, and no other material's, passivant's or step's energy was checked. r²SCAN's anharmonic X–H stretches were on average 2.6% from 12 measured ones, some of them on free surfaces. That failed our check, as it did no better between like cases than predicting no change. Against 10 measured levels of dangling bonds at Si and SiC under SiO₂, HSE06 was 0.58 eV off on average (28% of the gap). That failed our check, as it did no better between like cases than predicting no change. On Si its +1/0 levels were on average 0.31 eV too low (28%), and its 0/−1 levels 0.13 eV too high (12%). On SiC those of a C adatom over a second-layer C, which may not be the measured centre, were 2.01 eV too high (62%). Against 46 measured levels of main-group defects in bulk crystals, placed in the middle of such stacks' channels, HSE06 gave a value for 43, and was 0.13 eV off on average (7% of the gap). That missed our marks, but beat predicting no change between like cases. Against 24 measured levels of transition metals placed likewise, HSE06 was 0.18 eV off on average (13% of the gap). That passed our check. Against 9 measured levels in insulators, which are less surely assigned, HSE06 gave a value for 7, and was 0.54 eV off on average (8% of the insulator's calculated gap), mostly too low. That missed our marks, but beat predicting no change between like cases. Against 36 measured valence offsets at insulators, HSE06 was 0.73 eV off on average (36% of their size), mostly too low. That missed our marks, but beat predicting no change between like cases. HSE06's isotropic hyperfine couplings were a median of 22% from 9 measured ones. That missed our marks, but beat predicting no change between like cases. This stack's HSE06 barrier for holes from Si into amorphous SiO₂, as a mean over its interfaces, is 0.74 eV (17%) under the median of 4 laboratories' measurements. This stack's HSE06 barrier for electrons from the valence edge of Si into amorphous SiO₂, as a mean over its interfaces, is 0.49 eV (12%) under the median of 2 laboratories' measurements. A 4×4 k-mesh moved r²SCAN's formation energies of seven defects by up to 0.03 eV (about 1%) in a stack on Si that is 12 Å wide, and a Si vacancy's by 0.18 eV (about 5%) in one of 11 Å. The search for forms had one round unless the method says two, and it can miss a lower one, above all in a glass. After one round, a harder search put some charge over 0.1 eV lower in r²SCAN in 18 of 70 random defects, by 0.55 eV on average (19% of those formation energies) and up to 1.3. After two, a third round did so in 8 of 50 others, by 0.47 eV on average (23% of those formation energies) and up to 1.0. A state with fewer than two unpaired electrons had our DFT code's light search for lower electronic states, and its standard one lowered none of 180 such states. In 139 defects, VASP's r²SCAN levels on the same structures differed by 0.02 eV on average (0.8% of the first layer's HSE06 gap). In 73 cases drawn at random, a wider search from another seed found a passivated form over 0.1 eV lower in r²SCAN for 21, by up to 3.44 eV (74% of its binding energy). In 69 cases, VASP's r²SCAN binding energy on the same structures differed by 0.03 eV on average (0.5%).", "notes": ["The stack was built round an H atom at this site, so a larger passivant may have less room than one that was there as the insulator grew.", "In each charge the search preferred forms in which the passivant stays as a cap on that atom. One with other bonds can be lower.", "Bare: At a level outside the gap of Si, one of the two charges would in time give its carrier to those bands. It stays at the defect here, since this thin cell's gap is wider or its own atoms hold it.", "With the passivant: No other charge was run, as no form had an orbital at the defect that could take one in that range. This cell can't show a shallow level."], "conventions": "Edges, levels and orbitals count from each functional's own valence edge of Si, where that layer comes nearest to the bare defect. A built-in field makes that edge vary with depth, which moves any energy that changes the charge. A binding energy is what it takes to remove the passivant, and a reaction energy is negative where passivation gives energy off. An energy at an edge or at mid-gap has the Fermi level there in Si, and each defect in its lowest held charge. Atoms keep their numbers in the clean stack, added ones follow those, and z runs across the layers. Each near atom is at its periodic image nearest the defect, so a bond may cross the cell's edge. An IAO charge is an atom's charge in our DFT code's intrinsic atomic orbitals.", "band_edges_eV": {"HSE06": {"Si": {"valence": 0.0, "conduction": 1.13}, "amorphous SiO₂": {"valence": -3.86, "conduction": 3.61}}, "HISS": {"Si": {"valence": 0.0, "conduction": 1.41}, "amorphous SiO₂": {"valence": -4.38, "conduction": 4.17}}, "TASK": {"Si": {"valence": 0.0, "conduction": 1.0}, "amorphous SiO₂": {"valence": -3.65, "conduction": 4.84}}, "r²SCAN": {"Si": {"valence": 0.0, "conduction": 0.76}, "amorphous SiO₂": {"valence": -3.27, "conduction": 3.1}}, "G₀W₀ from HSE06, in the bulk crystal, on HSE06's scale, with no like correction to the defect's levels": {"known_error": "G₀W₀'s edges aren't shown to be better than the hybrids'. It has no vertex terms or vibrations, its gap of Si is 1.41 eV, or 26% over the 1.12 measured at room temperature, and a start from r²SCAN made seven crystals' gaps 6 to 15% narrower.", "Si": {"valence": -0.55, "conduction": 0.86}}}, "binding_energy_eV": {"against a free Br atom": {"with both in charge 0": {"HSE06": 2.82, "HISS": 2.9, "r²SCAN": 2.98}, "at the valence edge": {"HSE06": 2.82, "HISS": 2.9, "r²SCAN": 2.98}, "at mid-gap": {"HSE06": 2.82, "HISS": 2.9, "r²SCAN": 2.98}, "at the conduction edge": {"HSE06": 2.64, "HISS": 2.78, "r²SCAN": 2.91}}}, "reaction_energy_at_mid-gap_eV": {"exchanging atoms with Br₂ molecules": {"HSE06": -1.68, "HISS": -1.84, "r²SCAN": -1.83}, "from HBr, giving off 1/2 H₂": {"HSE06": -1.13, "HISS": -1.27, "r²SCAN": -1.3}}, "effect on the gap of Si": {"bare, it has a deep level in the gap; with the passivant, it is neutral across the gap": ["HSE06", "HISS", "r²SCAN"]}, "lowest_held_charges_as_the_Fermi_level_rises_through_that_gap": {"bare": {"HSE06": ["0", "−1"], "HISS": ["0", "−1"], "TASK": ["0", "−1"], "r²SCAN": ["0", "−1"]}, "passivated": {"HSE06": ["0"], "HISS": ["0"], "r²SCAN": ["0"]}}, "charge_transition_levels_eV": {"bare": {"+1/0": {"HSE06": -0.14, "HISS": -0.06, "TASK": -0.48, "r²SCAN": -0.38}, "0/−1": {"HSE06": 0.95, "HISS": 1.29, "TASK": 0.72, "r²SCAN": 0.69}}, "passivated": "No deep level was found."}, "agreement_of_the_functionals": {"spread_of_the_binding_energy_at_mid-gap": "0.16 eV, or 6% of HSE06's binding energy", "all_give_the_reaction_with_the_elements_one_sign": true, "all_give_one_effect_on_the_gap": true}, "bare_at_mid-gap_in_HSE06": [{"charge": "0", "net_spin_moment_mu_B": 1, "atoms": [{"atom": "Si7", "bonds_angstrom": {"Si17": 2.331, "Si16": 2.35, "Si8": 2.392}, "bond_angles_degrees": [109.7, 110.3, 111.4], "iao_charge": -0.12, "iao_charge_in_the_clean_stack": -0.01}], "largest_move_of_a_host_atom_angstrom": {"within 5 Å": 0.09, "beyond": 0.02}, "hirshfeld_spins": {"Si7": 0.6}, "hyperfine_couplings_MHz": [{"atom": "Si7", "isotope": "Si-29", "isotropic": -285.4, "principal_values": [-432.0, -212.8, -211.3]}, {"atom": "Si28", "isotope": "Si-29", "isotropic": -31.6, "principal_values": [-41.2, -27.4, -26.1]}, {"atom": "Si27", "isotope": "Si-29", "isotropic": -30.4, "principal_values": [-37.9, -27.7, -25.6]}, {"atom": "Si8", "isotope": "Si-29", "isotropic": -6.8, "principal_values": [-12.5, -4.9, -3.1]}], "localised_orbitals": [{"eV": -0.35, "spin": "up", "filling": 1.0, "share_on_the_near_atoms": 0.53, "largest_shares": {"Si7": 0.28, "Si28": 0.04, "Si17": 0.04}}, {"eV": 1.27, "spin": "down", "filling": 0.0, "share_on_the_near_atoms": 0.68, "largest_shares": {"Si7": 0.39}}], "included_correction_for_periodic_images_eV": 0.0}], "passivated_in_HSE06": [{"charge": "0", "net_spin_moment_mu_B": 0, "atoms": [{"atom": "Br259", "bonds_angstrom": {"Si7": 2.224}, "iao_charge": -0.18}, {"atom": "Si7", "bonds_angstrom": {"Br259": 2.224, "Si17": 2.319, "Si16": 2.355, "Si8": 2.403}, "bond_angles_degrees": [93.4, 110.9, 111.7, 112.3, 112.3, 115.1], "iao_charge": 0.12, "iao_charge_in_the_clean_stack": -0.01}], "new_bonds_angstrom": {"Si7–Br259": 2.22}, "largest_move_of_a_host_atom_angstrom": {"within 5 Å": 0.22, "beyond": 0.12}, "included_correction_for_periodic_images_eV": 0.0, "near_atoms_angstrom": {"Br259": [-0.74, 0.08, -0.83], "Si7": [0.74, -0.08, 0.83], "Si17": [-0.28, 1.59, 2.08], "Si16": [0.77, -2.15, 1.95], "Si8": [2.95, 0.55, 0.14], "O191": [1.36, -0.09, -3.1], "O205": [1.21, 2.4, -2.14], "O235": [3.16, 0.84, -1.44], "Si4": [-1.1, 3.35, 0.72], "Si160": [2.18, 1.24, -2.67], "O204": [-3.27, -1.6, -1.09], "O257": [-2.59, 2.83, 0.26], "O215": [-1.4, -2.0, -3.02], "O134": [3.46, 1.8, 1.01], "O135": [4.01, -0.6, 0.51], "Si143": [-2.88, -1.46, -2.66], "O240": [-2.85, 0.07, -3.15], "Si28": [1.43, 2.19, 3.52], "Si27": [2.61, -1.62, 3.34]}}], "run_times": ["r²SCAN relaxation in our DFT code, 12 runs (257 to 258 atoms): 66 to 204 s each on 16 vCPUs (AMD EPYC, Intel Xeon).", "search of the defect's forms with the learned potential PET-MAD, 3 runs (257 to 258 atoms): 185 to 294 s each on 16 vCPUs (AMD EPYC).", "r²SCAN single point with a search for lower states in our DFT code, 5 runs (257 to 258 atoms): 102 to 223 s each on 16 vCPUs (AMD EPYC, Intel Xeon).", "r²SCAN rough single points on the proposed forms in our DFT code, 3 runs (257 to 258 atoms): 18 to 126 s each on 16 vCPUs (AMD EPYC, Intel Xeon).", "HSE06 relaxation in our DFT code (258 atoms): 20 s on one H100.", "HSE06 single point with a search for lower states in our DFT code, 3 runs (257 to 258 atoms): 33 to 40 s each on one H200.", "HSE06 relaxation in our DFT code, 4 runs (257 to 258 atoms): 246 to 521 s each on 16 vCPUs (AMD EPYC, Intel Xeon).", "HSE06 single point with a search for lower states in our DFT code (257 atoms): 34 s on one H100.", "HISS single point with a search for lower states in our DFT code, 3 runs (257 to 258 atoms): 57 to 60 s each on one H200.", "HISS single point with a search for lower states in our DFT code (257 atoms): 69 s on one H100.", "TASK single point with a search for lower states in our DFT code, 4 runs (257 to 258 atoms): 103 to 197 s each on 16 vCPUs (AMD EPYC).", "relaxations with a learned potential, and not DFT, 2 runs (258 atoms): 5 to 9 s each on one shared H100.", "HSE06 single point with a search for lower states in our DFT code (258 atoms): 1,065 s on 32 vCPUs (Intel Xeon).", "HISS single point with a search for lower states in our DFT code (258 atoms): 656 s on 32 vCPUs (AMD EPYC)."]}